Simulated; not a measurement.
{"formula": "Ni2Al3", "space_group": "P-3m1", "property": "vacancy", "of": {"defect": "Al vacancy", "site": ["Al", "1a", 0, 0, 0], "charge": 0}, "method": {"name": "r²SCAN supercell, relaxed in a fixed cell", "program": "dft", "known_error": "In 25 pure metals the vacancy's energy was 0.3 eV from the measured one on average and up to 1.1 eV off; no alloy or metallic compound was checked, and of magnetic compounds only two oxides, whose O vacancies were 0.3 and 0.9 eV too high."}, "notes": ["It is in a supercell of 60 atoms that repeats every 9.4 Å.", "In the compound the chemical potential of Al is at most its element's, and wherever it is lower, the vacancy costs less by as much.", "An element's sites are numbered in the order in which the structure lists them."], "values": {"formation_energy_with_its_atom_put_in_its_element_eV": 3.29, "the_same_with_no_atom_moved_eV": 3.35, "element_as": "fcc Al (space group Fm-3m)", "change_of_net_moment_muB": 0.0}, "structure": {"cell": {"a": 4.007, "c": 4.861}, "sites": [["Ni", "2d", "1/3", "2/3", 0.1463], ["Al", "1a", 0, 0, 0], ["Al", "2d", "1/3", "2/3", 0.6483]], "relaxed_in": "r²SCAN", "starting_structure": "a calculated one from the Materials Project"}, "ground_state": {"method": "r²SCAN", "program": "dft", "energy_above_hull_meV_per_atom": 0, "magnetic_order": "none"}, "notes_on_the_results": {"notes": ["Of the sites that DFT relaxed, the cheapest is Al1.", "Relaxing moves the nearest atoms: 6 Ni by 0.04 Å inwards on average; 6 Al by 0.03 Å inwards on average.", "A learned potential (PET-OMat) gave DFT its first guesses, and found no other low minimum by pushing the atoms around this vacancy. Also relaxed: Al2, 0.06 eV higher (its largest move is Al's 0.17 Å)."]}, "run_times": {"this_property": ["The learned potential PET-OMat, relaxations of a supercell with a vacancy (59 atoms, 2 defect positions): 32 s on 16 vCPUs (Intel Xeon).", "r²SCAN relaxation in a fixed cell, 3 runs (3×3×3 k-mesh): from 39 s (59 atoms, 3 steps) to 1.8 min (60 atoms, 4 steps) on 16 vCPUs (AMD EPYC), summing to 4.0 min.", "r²SCAN single point, 8 runs (59 atoms): from 13 s (3×3×3 k-mesh) to 3.6 min (3×3×3 k-mesh, spin-polarised) on 16 vCPUs, summing to 12 min.", "r²SCAN single point, 2 runs (5 atoms): 3 s (324 k-points) and 13 s (2,352 k-points) on 4 vCPUs (AMD EPYC).", "Together these used 4.3 vCPU-hours.", "Its runs, timed or not, include those on the perfect crystal, but not any shared ones behind its element's energy."]}}